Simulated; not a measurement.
{"formula": "MgBeSn2P4", "space_group": "I-4", "property": "electronic permittivity and Born charges", "method": {"name": "HSE06 perturbation theory, with the ions held, on the structure from r²SCAN", "program": "dft", "known_error": "In our tests of HSE06 on 19 crystals without moments, the electronic permittivity was typically 2% from the measured one, and at worst 35% too low."}, "notes": ["Those differ slightly, which adds to the error of any difference between the runs, and can by itself fail a check.", "The indices and the reflectance, at normal incidence, hold well below the gap and above the vibrations, and the polarisability is by Clausius and Mossotti's relation. A single permittivity is a mean over directions, and the single index and the reflectance follow from the mean electronic permittivity. The principal indices are listed lowest first, and the birefringence is their spread.", "Tensors have x along a and y in the plane of a and b, and a Born tensor is that of the atom at its site's listed position, with a row for each direction of the field. An element's sites are numbered in the structure's order.", "The structure's stability wasn't tested in HSE06.", "The values leave out spin–orbit coupling.", "The remaining notes are on the crystal's structure and ground state.", "The gap in r²SCAN is typically 20 to 30% too narrow, by our tests."], "caution": "Some of these results are doubtful; see the notes after them.", "values": {"electronic_permittivity": 8.76, "refractive_index": 2.96, "principal_refractive_indices": [2.956, 2.956, 2.97], "birefringence": 0.014, "reflectance_below_the_gap": 0.245, "electronic_polarisability_Å3_per_formula_unit": 30.8, "electronic_permittivity_tensor": [[8.74, 0, 0], [0, 8.74, 0], [0, 0, 8.82]], "born_charges_e": [{"site": "Mg", "mean": 1.81, "tensor": [[1.79, 0.3, 0], [-0.3, 1.79, 0], [0, 0, 1.86]]}, {"site": "Be", "mean": 1.41, "tensor": [[1.52, -0.38, 0], [0.38, 1.52, 0], [0, 0, 1.2]]}, {"site": "Sn1", "mean": 2.49, "tensor": [[2.22, -0.51, 0], [0.51, 2.22, 0], [0, 0, 3.03]]}, {"site": "Sn2", "mean": 2.58, "tensor": [[2.67, 0.47, 0], [-0.47, 2.67, 0], [0, 0, 2.4]]}, {"site": "P", "mean": -2.08, "tensor": [[-1.95, 0.19, 0.05], [0.12, -2.15, -0.11], [-0.1, -0.26, -2.12]]}]}, "structure": {"cell": {"a": 5.613, "c": 11.34}, "sites": [["Mg", "2a", 0, 0, 0], ["Be", "2c", 0, 0.5, 0.25], ["Sn", "2b", 0, 0, 0.5], ["Sn", "2d", 0, 0.5, 0.75], ["P", "8g", 0.2251, 0.2739, 0.1346]], "relaxed_in": "r²SCAN", "starting_structure": "a calculated one from the Open Quantum Materials Database"}, "ground_state": {"method": "r²SCAN", "program": "dft", "energy_above_hull_meV_per_atom": 30, "magnetic_order": "none"}, "notes_on_the_results": {"notes": ["Where the gap without exact exchange is narrow or closed, as it is here, HSE06's electronic permittivity can be far off."]}, "run_times": {"this_property": ["HSE06 single point (8 atoms, 32 k-points): 10 s on 16 vCPUs (AMD EPYC).", "HSE06 DFPT permittivity and Born charges with their ground state (8 atoms, 32 k-points): 8.0 min on 16 vCPUs (AMD EPYC).", "HSE06 DFPT permittivity and Born charges with their ground state (8 atoms, 5×5×5 k-mesh, 6×6×6 k-mesh for the field's response in a reduced basis, 800-point k-mesh for the sum of the electric susceptibility, 3×3×3 k-mesh for the exact exchange in that response): 9.9 min on 32 vCPUs (AMD EPYC).", "r²SCAN DFPT permittivity and Born charges with their ground state (8 atoms, 32 k-points): 56 s on 4 vCPUs (AMD EPYC).", "r²SCAN DFPT permittivity and Born charges with their ground state (8 atoms, 75 k-points, further k-points of its own for the field's response): 16 s on 16 vCPUs (AMD EPYC).", "Together these used 7.6 vCPU-hours."]}}